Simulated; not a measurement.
{"formula": "K2MgB4N4H20", "space_group": "I4_1/a", "property": "electric field gradients and quadrupole couplings", "method": {"name": "r²SCAN", "program": "dft", "known_error": "In our tests on 74 crystals, 83 quadrupole couplings of various elements lay typically 10% from the measured ones, and within 25% four times in five, though small ones can be far off."}, "notes": ["The gradients are for atoms at rest. Vzz is the tensor's principal value of largest size. A coupling is the size of eQVzz/h, for the isotope's tabulated quadrupole moment Q (Stone, IAEA, INDC(NDS)-0833, 2021). A site's number counts its element's sites in the structure's order.", "Our tests had no ²H, and no ¹⁴N in a molecule. Where water or a CH₃, NH₃ or NH₄ group turns, a measured coupling is an average, and can be far smaller.", "The remaining notes are on the crystal's structure and ground state.", "The gap in r²SCAN is typically 20 to 30% too narrow, by our tests."], "caution": "Some of these results are doubtful; see the notes after them.", "values": {"sites": {"K": {"Vzz_1e21_V_per_m2": -1.84, "asymmetry": 0.96, "isotope": "39K", "quadrupole_coupling_size_MHz": 2.68, "highest_NQR_line_MHz": 1.53}, "Mg": {"Vzz_1e21_V_per_m2": -0.7, "asymmetry": 0.0, "isotope": "25Mg", "quadrupole_coupling_size_MHz": 3.36, "highest_NQR_line_MHz": 1.01}, "B": {"Vzz_1e21_V_per_m2": 0.71, "asymmetry": 0.16, "Vzz_axis": "towards a neighbouring N", "isotope": "11B", "quadrupole_coupling_size_MHz": 0.701, "highest_NQR_line_MHz": 0.352}, "N": {"Vzz_1e21_V_per_m2": -6.48, "asymmetry": 0.46, "isotope": "14N", "quadrupole_coupling_size_MHz": 3.2, "highest_NQR_line_MHz": 2.77}, "H1": {"Vzz_1e21_V_per_m2": 1.74, "asymmetry": 0.06, "isotope": "2H", "quadrupole_coupling_size_MHz": 0.12, "highest_NQR_line_MHz": 0.092}, "H2": {"Vzz_1e21_V_per_m2": 1.72, "asymmetry": 0.07, "isotope": "2H", "quadrupole_coupling_size_MHz": 0.119, "highest_NQR_line_MHz": 0.091}, "H3": {"Vzz_1e21_V_per_m2": 3.58, "asymmetry": 0.09, "isotope": "2H", "quadrupole_coupling_size_MHz": 0.248, "highest_NQR_line_MHz": 0.191}, "H4": {"Vzz_1e21_V_per_m2": 1.78, "asymmetry": 0.06, "isotope": "2H", "quadrupole_coupling_size_MHz": 0.123, "highest_NQR_line_MHz": 0.094}, "H5": {"Vzz_1e21_V_per_m2": 3.62, "asymmetry": 0.09, "isotope": "2H", "quadrupole_coupling_size_MHz": 0.25, "highest_NQR_line_MHz": 0.193}}}, "structure": {"origin_choice": 2, "cell": {"a": 9.523, "c": 13.433}, "sites": [["K", "8c", 0, 0, 0], ["Mg", "4b", 0, 0.25, 0.625], ["B", "16f", 0.0217, -0.0092, 0.7545], ["N", "16f", 0.1114, 0.1211, 0.7217], ["H", "16f", -0.0072, 0.0906, 0.316], ["H", "16f", 0.076, 0.4257, 0.1765], ["H", "16f", 0.0717, 0.3872, 0.4669], ["H", "16f", 0.095, 0.4704, 0.7822], ["H", "16f", 0.1596, 0.4557, 0.5564]], "relaxed_in": "r²SCAN", "starting_structure": "a measured one from the Crystallography Open Database"}, "ground_state": {"method": "r²SCAN", "program": "dft", "energy_above_hull_meV_per_atom": 34, "magnetic_order": "none"}, "notes_on_the_results": {"notes": ["By Löwdin's projections, B's p orbital along the axis of Vzz holds 0.68 electrons, and the two across it 0.95 each on average. These counts move charge from anions to cations, so they compare only between sites with like neighbours, and to about 0.03 electron. In our tests such counts followed large changes of a gradient, but not always those of about 10%.", "Where the asymmetry is near 1, Vzz's sign and axis say little."]}, "run_times": {"this_property": ["r²SCAN single point with electric field gradients (62 atoms, 4×4×4 k-mesh): 7 s on 16 vCPUs (AMD EPYC).", "r²SCAN single point (62 atoms, 4×4×4 k-mesh): 13 s on 16 vCPUs (AMD EPYC).", "Together these used 5.3 vCPU-minutes."]}}